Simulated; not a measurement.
{"formula": "LaRhCuGa2", "space_group": "P4/nmm", "property": "optical response and colour of a metal", "method": {"name": "r²SCAN", "program": "dft", "known_error": "In our tests on 21 metals, its reflectance near 633 nm missed the measured one by 4 percentage points in the median, but by 19 to 28 in copper, TiN and AuAl₂, and in an earlier test by 38 in VN."}, "notes": ["The spectrum is that of independent particles, without local fields or spin–orbit coupling. The free electrons' damping isn't calculated, but taken as 0.1 eV. The transitions between bands are smeared by 0.1 eV, and their lifetimes, which would smooth peaks and dips, are left out.", "A reflectance is a flat surface's at normal incidence, and the colour is that of its mirror reflection in daylight. They and ε are means over polarisations. The film is free-standing and has that mean ε, and the sunlight is AM1.5G. The sphere is far smaller than the wavelength, and a value for a range is a mean over photon energy.", "r²SCAN puts the filled d bands of Cu too high, so any transitions from them begin too low, in a true metal by some tenths of an eV. r²SCAN misplaces the f levels of La, so the transitions from or to them are unreliable.", "The lowest plasmon is taken as the first energy at which ε₁ rises through zero with an ε₂ under 2, or under 5 if that zero is sharp. The strongest peak of energy loss can lie far higher. Over 8 eV ε₁ often grazes zero, so the plasmon can be many eV wide, and another zero could have counted. Its energy hasn't been tested against measurement."], "caution": "The crystal's structure or ground state is in some doubt; see the notes after the results.", "values": {"unscreened_plasma_energy_of_free_electrons_eV": 4.63, "least_unscreened_plasma_energy_over_polarisations_eV": 3.24, "polarisation_of_plasmon_and_onset": "across c", "lowest_plasmon_eV": 13.23, "interband_onset_eV": null, "reflectance_percent": {"450 nm": 54, "550 nm": 56, "633 nm": 61, "650 nm": 62}, "permittivity_at_633_nm": {"ε1": -7.8, "ε2": 15}, "interband_ε2": {"0.5 eV": 74, "0.75 eV": 51, "1 eV": 38, "1.25 eV": 27, "1.5 eV": 19, "2 eV": 14, "3 eV": 8.7, "5 eV": 6.5}, "plasmonic_quality_−ε1/ε2_at_633_nm": 0.52, "colour_CIELAB": {"L*": 80, "a*": 2, "b*": 3, "C*": 4}, "sunlight_absorbed_by_an_opaque_piece_percent": 35, "daylight_through_a_10_nm_film_percent": 31, "width_of_hyperbolic_range_eV": 0.0, "absorption_of_a_small_sphere_in_water_um2_per_um3": {"400 to 700 nm": 23, "700 to 1350 nm": 5.0}, "mean_interband_ε2_from_800_to_2500_nm": 40}, "structure": {"origin_choice": 2, "cell": {"a": 4.297, "c": 10.111}, "sites": [["La", "2c", 0.25, 0.25, 0.2473], ["Rh", "2c", 0.25, 0.25, 0.6319], ["Cu", "2a", 0.75, 0.25, 0], ["Ga", "2b", 0.75, 0.25, 0.5], ["Ga", "2c", 0.25, 0.25, 0.8805]], "relaxed_in": "r²SCAN", "starting_structure": "a calculated one from the Open Quantum Materials Database"}, "ground_state": {"method": "r²SCAN", "program": "dft", "energy_above_hull_meV_per_atom": 43, "magnetic_order": "none"}, "notes_on_the_results": {"notes": ["The free electrons' plasma energy is 4.63 eV (5.2 across c and 3.2 along c). The plasmon is given for light polarised across c, where the crystal conducts best. That polarisation's ε₁ first rises through zero at 3.64 eV, but with an ε₂ of 6.9 that is too damped to count as a plasmon. The lowest zero that is sharp, or has little loss, is the plasmon at 13.23 eV.", "Up to 8 eV, the mean ε₂ of the transitions between bands has a local peak of 8.1 at 4.4 eV. For light polarised across c, the ε₂ of the transitions between bands is already over 1 at 0.3 eV, the lowest energy that is looked at, so no onset is given. A clear window, in which it stays under 1 just above the plasmon, is looked for only where the plasmon lies under 5 eV.", "At 633 nm, by axis, ε is −9.5 + 18i across c and −4.4 + 9.7i along c. Depending on the polarisation, it reflects 64% across c and 54% along c, a contrast of 11 points by the unrounded values.", "The absorption of a small sphere of it in water has no strong, clear peak between 0.5 and 5 eV, but rises to 73 μm² per μm³ by 5 eV. The sphere's plasmon needs ε₁ near −3.5 and a small ε₂.", "From 6.26 eV to 6.56 eV, ε₁ is negative for one polarisation and positive for another, and that is the widest of several such stretches. But to count as hyperbolic it has to be larger in size than ε₂ in both, and no such range is 0.05 eV wide. Within that stretch it comes nearest at 6.40 eV, where ε is −0.79 + 5.0i across c and 0.60 + 5.8i along c.", "The remaining notes are on the crystal's structure and ground state.", "Another structure of this formula, one from OQMD in space group P4/nmm too but with its atoms arranged differently, lies 42 meV per atom below the crystal."]}, "run_times": {"this_property": ["r²SCAN single point with independent-particle optics (10 atoms, 294 k-points, 147-point k-mesh for the optics, 167 bands, k·p interpolation between the k-points): 2.8 min on 4 vCPUs (Intel Xeon)."]}}